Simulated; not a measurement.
{"formula": "SrPdIn", "space_group": "Pnma", "property": "phonon spectrum", "method": {"name": "harmonic phonons by finite displacements in r²SCAN", "program": "The DFT code for the forces and phonopy 4.13 for the interpolation, with our own scripts for the force constants and sums", "known_error": "In our tests on crystals that r²SCAN makes metals without moments, the entropy at 298 K was typically 2% from the measured one and at worst 13% too low (13 crystals), the highest optical frequency at Γ, without any longitudinal shift, typically 4% and at worst 14% (14), and the zone's boundary wasn't tested."}, "notes": ["The force constants are from frozen waves at 9 distinct wavevectors, on a superlattice that is at least 17 Å across.", "The electrons are smeared by 0.15 eV, which weakens any anomaly that comes from the Fermi surface.", "The sums over the modes are given whether or not the crystal survives to each temperature, and leave out anharmonicity, thermal expansion and the electrons' part.", "The k-points can move a metal's low modes far: in our tests a denser mesh raised one by half in one metal, and made a large imaginary one real in another.", "An instability that the Fermi surface causes between the calculated wavevectors could be missed, as could a weak one to a uniform strain.", "The Debye temperature is that of a Debye spectrum with the same mean frequency, and can lie far from the usual one, which rests on the sound waves.", "The dispersion's lines are in the reciprocal axes of the conventional cell, and run from Γ up to the wave that doubles the primitive cell. A point with * is interpolated, which is least sure for the lowest branches, and can make a real mode imaginary.", "Wavevectors q are in the reciprocal axes of the conventional cell."], "values": {"has_imaginary_modes": false, "highest_frequency_cm-1": 152, "optical_frequencies_at_gamma_cm-1": [57, 66, 66, 71, 73, 76, 82, 84, 87, 90, 93, 95, 100, 100, 102, 104, 105, 108, 110, 110, 112, 114, 118, 119, 123, 126, 128, 131, 138, 138, 139, 145, 146], "frequencies_at_zone_boundary_cm-1": {"q = (0, 0, 1/2)": [35, 35, 44, 44, 64, 64, 70, 70, 76, 76, 86, 86, 93, 93, 94, 94, 99, 99, 104, 104, 110, 110, 111, 111, 115, 115, 120, 120, 128, 128, 133, 133, 138, 138, 150, 150], "q = (1/2, 0, 0)": [38, 38, 40, 40, 66, 66, 77, 77, 79, 79, 80, 80, 92, 92, 94, 94, 99, 99, 105, 105, 106, 106, 112, 112, 118, 118, 125, 125, 127, 127, 132, 132, 139, 139, 145, 145], "q = (1/2, 0, 1/2)": [48, 48, 55, 55, 56, 56, 61, 61, 81, 81, 84, 84, 96, 96, 97, 97, 100, 100, 107, 107, 107, 107, 110, 110, 116, 116, 122, 122, 124, 124, 129, 129, 137, 137, 152, 152], "q = (0, 1/2, 1/2)": [52, 52, 62, 62, 71, 71, 72, 72, 74, 74, 82, 82, 87, 87, 90, 90, 92, 92, 96, 96, 102, 102, 114, 114, 115, 115, 128, 128, 131, 131, 139, 139, 143, 143, 144, 144], "q = (0, 1/2, 0)": [56, 56, 62, 62, 71, 71, 73, 73, 79, 79, 80, 80, 82, 82, 91, 91, 93, 93, 100, 100, 105, 105, 108, 108, 108, 108, 125, 125, 131, 131, 143, 143, 145, 145, 147, 147], "q = (1/2, 1/2, 0)": [62, 62, 62, 62, 69, 69, 69, 69, 78, 78, 78, 78, 88, 88, 88, 88, 96, 96, 96, 96, 112, 112, 112, 112, 115, 115, 115, 115, 133, 133, 133, 133, 148, 148, 148, 148], "q = (1/2, 1/2, 1/2)": [62, 62, 62, 62, 65, 65, 65, 65, 79, 79, 79, 79, 88, 88, 88, 88, 96, 96, 96, 96, 110, 110, 110, 110, 122, 122, 122, 122, 134, 134, 134, 134, 143, 143, 143, 143]}, "dispersion_cm-1": {"(ζ, 0, 0)": {"ζ = 0": [0, 0, 0, 57, 66, 67, 71, 73, 76, 82, 84, 87, 90, 93, 95, 100, 100, 102, 104, 105, 108, 110, 110, 112, 114, 118, 119, 123, 126, 128, 131, 138, 138, 139, 145, 146], "ζ = 1/4*": [20, 20, 37, 52, 59, 68, 68, 77, 80, 82, 83, 88, 89, 91, 97, 99, 99, 102, 103, 105, 106, 109, 109, 113, 117, 118, 119, 123, 127, 128, 131, 137, 138, 139, 145, 145], "ζ = 1/2": [38, 38, 40, 40, 66, 66, 77, 77, 79, 79, 80, 80, 92, 92, 94, 94, 99, 99, 105, 105, 106, 106, 112, 112, 118, 118, 125, 125, 127, 127, 132, 132, 139, 139, 145, 145]}, "(0, ζ, 0)": {"ζ = 0": [0, 0, 0, 57, 66, 67, 71, 73, 76, 82, 84, 87, 90, 93, 95, 100, 100, 102, 104, 105, 108, 110, 110, 112, 114, 118, 119, 123, 126, 128, 131, 138, 138, 139, 145, 146], "ζ = 1/4*": [29, 42, 55, 61, 66, 69, 72, 72, 73, 77, 81, 88, 89, 91, 92, 93, 95, 96, 98, 98, 103, 107, 109, 113, 116, 119, 122, 124, 126, 131, 135, 141, 141, 142, 144, 147], "ζ = 1/2": [56, 56, 62, 62, 71, 71, 73, 73, 79, 79, 80, 80, 82, 82, 91, 91, 93, 93, 100, 100, 105, 105, 108, 108, 108, 108, 125, 125, 131, 131, 143, 143, 145, 145, 147, 147]}, "(0, 0, ζ)": {"ζ = 0": [0, 0, 0, 57, 66, 67, 71, 73, 76, 82, 84, 87, 90, 93, 95, 100, 100, 102, 104, 105, 108, 110, 110, 112, 114, 118, 119, 123, 126, 128, 131, 138, 138, 139, 145, 146], "ζ = 1/4*": [18, 22, 34, 49, 64, 64, 72, 75, 78, 81, 83, 86, 88, 94, 98, 100, 100, 101, 101, 103, 107, 109, 111, 111, 113, 117, 119, 121, 128, 129, 132, 136, 137, 138, 148, 148], "ζ = 1/2": [35, 35, 44, 44, 64, 64, 70, 70, 76, 76, 86, 86, 93, 93, 94, 94, 99, 99, 104, 104, 110, 110, 111, 111, 115, 115, 120, 120, 128, 128, 133, 133, 138, 138, 150, 150]}}, "density_of_states": {"bin_width_cm-1": 10, "percent_of_modes": [0, 0, 1, 1, 3, 5, 7, 10, 9, 15, 11, 10, 8, 10, 8, 1]}, "mean_frequency_cm-1": 99, "mean_frequency_by_element_cm-1": {"Sr": 106, "Pd": 90, "In": 100}, "debye_temperature_of_the_mean_frequency_K": 190, "widest_gap_cm-1": 0, "zero_point_energy_meV_per_atom": 18.4, "vibrational_free_energy_meV_per_atom": {"50 K": 17, "100 K": 10, "200 K": -19, "298 K": -60, "600 K": -231, "1000 K": -518}, "vibrational_entropy_J_per_K_mol_atoms": {"50 K": 7.4, "100 K": 19.6, "200 K": 35.3, "298 K": 45.0, "600 K": 62.2, "1000 K": 74.9}, "isochoric_heat_capacity_J_per_K_mol_atoms": {"50 K": 13.4, "100 K": 20.9, "200 K": 23.8, "298 K": 24.4, "600 K": 24.8, "1000 K": 24.9}, "isochoric_specific_heat_at_298_K_J_per_g_K": 0.237, "mean_on_site_force_constant_N_per_m": {"Sr": 63, "Pd": 55, "In": 75}, "rms_displacement_along_one_axis_at_298_K_Å": {"Sr": 0.108, "Pd": 0.112, "In": 0.104}, "rms_displacement_along_one_axis_at_0_K_Å": {"Sr": 0.045, "Pd": 0.044, "In": 0.041}, "rms_displacement_by_axis_at_298_K_Å": {"Sr": {"a": 0.108, "b": 0.111, "c": 0.105}, "Pd": {"a": 0.111, "b": 0.11, "c": 0.115}, "In": {"a": 0.107, "b": 0.105, "c": 0.1}}}, "structure": {"cell": {"a": 7.65, "b": 4.538, "c": 8.61}, "sites": [["Sr", "4c", 0.0334, 0.25, 0.179], ["Pd", "4c", 0.2782, 0.25, 0.877], ["In", "4c", 0.144, 0.25, 0.5626]], "relaxed_in": "r²SCAN", "starting_structure": "a calculated one from the Materials Project"}, "ground_state": {"method": "r²SCAN", "program": "dft", "energy_above_hull_meV_per_atom": 0, "magnetic_order": "none"}, "notes_on_the_results": {"notes": ["The zone's boundary is listed only where a wave doubles the cell. The softest mode there has 37% of its kinetic energy on In, 35% on Pd and 27% on Sr, and moves the atoms mostly along a.", "The spectrum has no gap wider than 6 cm⁻¹."]}, "run_times": {"this_property": ["r²SCAN single point, 69 runs: from 19 s (12 atoms, 432 k-points) to 6.3 min (48 atoms, 108 k-points) on 16 vCPUs (AMD EPYC), summing to 2.9 h.", "phonopy, phonon spectrum and thermal properties from given force constants (12 atoms): 2 s on 4 vCPUs (AMD EPYC).", "phonopy, phonon density of states from given force constants (12 atoms): 2 s on 4 vCPUs (AMD EPYC).", "phonopy, phonon dispersion from given force constants (12 atoms): 2 s on 4 vCPUs (AMD EPYC).", "Together these used 47 vCPU-hours."]}}